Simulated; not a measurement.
{"formula": "CeB6", "space_group": "Pm-3m", "property": "sound speeds, the Debye temperature, and rough estimates of the thermal conductivity", "method": {"name": "Christoffel's equation for sound, starting from the crystal as relaxed in r²SCAN", "program": "dft", "in_general": "The elastic constants, from strained cells in the ground state's own method, give the speeds and the Debye temperature. Cahill's model gives the conductivity of a glass, and Slack's formula a rough one for the crystal, with no scattering calculated and the anharmonicity guessed from Poisson's ratio. In our test on 51 measured crystals, with r²SCAN's elastic constants, Slack's was typically off by a factor of 2.6, either way. The ground state's own program gives the stresses. Our own scripts fit the elastic constants to them, and apply the published formulas."}, "structure": {"cell": {"a": 4.127}, "sites": [["Ce", "1a", 0, 0, 0], ["B", "6f", 0.1993, 0.5, 0.5]], "relaxed_in": "r²SCAN", "starting_structure": "a measured one from the Crystallography Open Database"}, "values": {"longitudinal_sound_speed_of_a_polycrystal_in_km/s": null, "shear_sound_speed_of_a_polycrystal_in_km/s": null, "Debye_mean_of_the_sound_speeds_in_km/s": null, "highest_sound_speed_in_any_direction_in_km/s": null, "lowest_sound_speed_in_any_direction_in_km/s": null, "acoustic_impedance_of_a_polycrystal_in_MRayl": null, "Debye_temperature_from_the_elastic_constants_in_K": null, "least_lattice_thermal_conductivity_at_300_K_by_Cahill's_model_in_W/(m_K)": null, "lattice_thermal_conductivity_at_300_K_by_Slack's_formula_in_W/(m_K)": null}, "notes_on_the_results": {"notes": ["Sound, from the elastic constants by the DFT code's r²SCAN: not settled, since a strained cell's calculation failed."]}, "run_times": {"this_calculation": ["r²SCAN relaxation in a fixed cell for the elastic constants, with its SCF unconverged, 4 runs (14 atoms, 2,304 k-points, spin-polarised): 5.0 to 26 min each on 16 vCPUs, summing to 54 min."]}}